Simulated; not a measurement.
{"formula": "LaHg2Cd", "space_group": "Fm-3m", "property": "relaxed structure and formation energy", "method": {"name": "r²SCAN", "program": "our DFT code", "known_error": "On alloys and other crystals with few anions or none in our tests, it missed measured formation enthalpies by 0.05 eV per atom and volumes by 1.5% on average. Its competing phases and elements may have used any of our builds. Put on one zero, their energies agreed within 0.13 meV per atom in nine of ten, but about one magnetic run in fifty ended in another state."}, "notes": ["A learned potential took the relaxation's first steps, and DFT finished it. No distortion of lower symmetry was looked for, except any that an order of spins or orbitals brings, so the crystal may be unstable against one.", "The values with spin–orbit coupling rest on a further run, with no atom moved. All the others leave it out. In our tests on six compounds, our DFT code and VASP differed by 0.01 eV per atom on average in the coupling's effect on the formation energy.", "The hull is built from a list of measured and predicted phases of these elements, in the same method. Most of those were relaxed by a learned potential and then loosely by DFT, which in a few left the potential's cell as it was.", "The states at the Fermi level are averaged over about 0.1 eV.", "Our list of phases has no other structure of this formula, so none was compared.", "The relaxed crystal is itself among the listed phases, one from the Materials Project."], "structure": {"cell": {"a": 7.391}, "sites": [["La", "4a", 0, 0, 0], ["Hg", "8c", 0.25, 0.25, 0.25], ["Cd", "4b", 0.5, 0.5, 0.5]], "relaxed_in": "r²SCAN", "before_relaxation": {"source": "a calculated one from the Materials Project", "space_group": "Fm-3m", "cell": {"a": 7.392}, "sites": [["La", "4a", 0, 0, 0], ["Hg", "8c", 0.25, 0.25, 0.25], ["Cd", "4b", 0.5, 0.5, 0.5]]}}, "values": {"formation_energy_eV_per_atom": -0.514, "energy_above_hull_meV_per_atom": 0, "cohesive_energy_eV_per_atom": 2.0, "band_gap_eV": 0.0, "states_at_fermi_level_per_eV_per_atom": 0.41, "unenhanced_sommerfeld_coefficient_mJ_per_K2_per_mol_of_atoms": 0.97, "density_g_per_cm3": 10.74, "volume_Å3_per_atom": 25.23, "magnetic_order": "none", "formation_energy_with_spin_orbit_eV_per_atom": -0.558, "band_gap_with_spin_orbit_eV": 0.0, "states_at_fermi_level_with_spin_orbit_per_eV_per_atom": 0.45, "dimensions_of_bonding": 3, "is_polar": false, "nearest_neighbours_Å": {"Hg–Cd": 3.2, "La–Hg": 3.2}, "neighbours": {"La": "8 Hg at 3.20 Å and 6 Cd at 3.70 Å", "Hg": "4 La at 3.20 Å and 4 Cd at 3.20 Å", "Cd": "8 Hg at 3.20 Å and 6 La at 3.70 Å"}, "shortest_distances_of_other_pairs_Å": {"Hg–Hg": 3.7}, "lowest_mixture_of_other_formulas": [{"formula": "LaHg3", "space_group": "P6_3/mmc", "share_of_atoms": 0.448, "formation_energy_eV_per_atom": -0.507, "structure_is_from": "the Materials Project"}, {"formula": "La13Cd58", "space_group": "P6_3/mmc", "share_of_atoms": 0.306, "formation_energy_eV_per_atom": -0.337, "structure_is_from": "the Materials Project"}, {"formula": "LaHg2", "space_group": "P6/mmm", "share_of_atoms": 0.246, "formation_energy_eV_per_atom": -0.584, "structure_is_from": "the Materials Project"}], "energy_above_that_mixture_meV_per_atom": -40}, "notes_on_the_results": {"notes": ["The formation energy is relative to double hcp La, solid Hg and hcp Cd.", "No lower state came from starting with parallel or opposed spins."]}, "run_times": {"relaxation_and_ground_state": ["The learned potential PET-MAD, first guess at the structure, which DFT may not use (4 atoms): 15 s on 4 vCPUs (AMD EPYC).", "Our DFT code, r²SCAN single point, 9 runs: from 5 s (4 atoms, 7×7×7 k-mesh, spin-polarised, light settings) to 14 s (8 atoms, 216 k-points, spin-polarised, light settings) on 4 vCPUs (Intel Xeon), summing to 70 s.", "Our DFT code, r²SCAN relaxation, 2 runs (4 atoms, 4 steps): 6 s (7×7×7 k-mesh) and 17 s (13×13×13 k-mesh) on 4 vCPUs (Intel Xeon).", "Our DFT code, r²SCAN single point with band energies (4 atoms, 432 k-points, bands at 83 k-points): 10 s on 4 vCPUs (Intel Xeon).", "Our DFT code, r²SCAN single point with density of states (4 atoms, 11×11×11 k-mesh): 10 s on 4 vCPUs (Intel Xeon).", "Our DFT code, r²SCAN+SOC single point with density of states (4 atoms, 11×11×11 k-mesh): 12 s on 16 vCPUs (Intel Xeon).", "Together these used 12 vCPU-minutes."]}}